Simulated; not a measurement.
{"formula": "Sc2RuGaC", "space_group": "P4/mmm", "property": "Mössbauer parameters", "of": {"nucleus": "99Ru"}, "method": {"name": "r²SCAN", "program": "dft", "known_error": "In our tests its isomer shifts missed 11 measured ones by 0.06 mm/s on average, of a range of 1.9."}, "notes": ["The parameters are for atoms at rest. Velocities are for the γ ray of 89.4 keV. The coupling is eQVzz, for the excited level's tabulated quadrupole moment Q of +231 mb (Stone, IAEA, INDC(NDS)-0833, 2021).", "The isomer shift is against Ru metal, from the density at the nucleus by a straight line that is fitted to the measured shifts of 11 sites. Four of those are complex ions, which we calculated in salts of our own choice. We haven't compared this nucleus's calculated couplings with measured ones."], "values": {"sites": {"Ru": {"isomer_shift_mm_per_s": -0.12, "quadrupole_coupling_mm_per_s": -1.65, "Vzz_1e21_V_per_m2": -21.3, "asymmetry": 0, "Vzz_axis": "along c (towards a neighbouring C)"}}}, "structure": {"cell": {"a": 4.512, "c": 3.889}, "sites": [["Sc", "2e", 0, 0.5, 0.5], ["Ru", "1a", 0, 0, 0], ["Ga", "1c", 0.5, 0.5, 0], ["C", "1b", 0, 0, 0.5]], "relaxed_in": "r²SCAN", "starting_structure": "a calculated one from the Alexandria database"}, "ground_state": {"method": "r²SCAN", "program": "dft", "energy_above_hull_meV_per_atom": 66, "magnetic_order": "none"}, "notes_on_the_results": {"notes": ["By Löwdin's projections, Ru's d orbitals hold 7.17 electrons, and dxy + dx²−y² − (dxz + dyz)/2 − dz² is +0.55, with z along the axis of Vzz. These counts move charge from anions to cations, so they compare only between sites with like neighbours, and to about 0.03 electron. A positive imbalance makes Vzz more positive, but uneven p orbitals, which aren't counted, often outweigh it."]}, "run_times": {"this_property": ["r²SCAN single point with electric field gradients, 2 runs (5 atoms): 19 s (2,200 k-points) and 33 s (4,732 k-points) on 4 vCPUs (AMD EPYC).", "r²SCAN single point (5 atoms, 1,134 k-points): 14 s on 4 vCPUs (AMD EPYC).", "Together these used 4.4 vCPU-minutes."]}}